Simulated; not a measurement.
{"formula": "Ta2WCo9", "space_group": "P4/mmm", "property": "electric field gradients and quadrupole couplings", "method": {"name": "r²SCAN", "program": "dft", "known_error": "In our tests on 74 crystals, none a known magnet or with a U, 83 quadrupole couplings lay typically 10% from the measured ones, but small ones can be far off, and in four salts with nearly degenerate d orbitals Fe's Mössbauer splittings were mostly 1.6 to 3 times too large."}, "notes": ["The gradients are for atoms at rest. Vzz is the tensor's principal value of largest size. A coupling is the size of eQVzz/h, for the isotope's tabulated quadrupole moment Q (Stone, IAEA, INDC(NDS)-0833, 2021). A site's number counts its element's sites in the structure's order.", "Spin–orbit coupling is left out, which can move the gradients at and beside Ta and W. In our tests it moved some heavy elements' by next to nothing, and Bi's in Bi₂Se₃ by over half.", "We haven't compared a gradient at W with measurement, so the known error doesn't cover it.", "The gradients are those of the magnetic state, whose order, uneven filling of the orbitals or slight distortion can give a site a gradient or an asymmetry that the structure's symmetry forbids. Where it makes a site's atoms differ, the largest is given. An NQR line leaves out the hyperfine field of that order, which would split it.", "The remaining notes are on the crystal's structure and ground state.", "r²SCAN puts the magnetic metals Cr, Fe and Co too low in energy beside many of their compounds, so one that has been made can seem unstable, most of all where that element is among its competing phases.", "r²SCAN can give a metal moments that are too large, or that the real one lacks, and can choose the wrong order."], "caution": "Some of these results are doubtful; see the notes after them.", "values": {"sites": {"Ta": {"Vzz_1e21_V_per_m2": 0.5, "asymmetry": 0.0, "isotope": "181Ta", "quadrupole_coupling_size_MHz": 38.0, "highest_NQR_line_MHz": 8.14}, "W": {"Vzz_1e21_V_per_m2": -0.83, "asymmetry": 0.0}, "Co1": {"Vzz_1e21_V_per_m2": -1.33, "asymmetry": 0.0, "Vzz_axis": "along c", "isotope": "59Co", "quadrupole_coupling_size_MHz": 13.5, "highest_NQR_line_MHz": 2.89}, "Co2": {"Vzz_1e21_V_per_m2": -1.92, "asymmetry": 0.15, "Vzz_axis": "at right angles to c", "isotope": "59Co", "quadrupole_coupling_size_MHz": 19.5, "highest_NQR_line_MHz": 4.17}, "Co3": {"Vzz_1e21_V_per_m2": -1.81, "asymmetry": 0.0, "Vzz_axis": "along c", "isotope": "59Co", "quadrupole_coupling_size_MHz": 18.4, "highest_NQR_line_MHz": 3.94}, "Co4": {"Vzz_1e21_V_per_m2": -1.16, "asymmetry": 0.01, "Vzz_axis": "at right angles to c", "isotope": "59Co", "quadrupole_coupling_size_MHz": 11.8, "highest_NQR_line_MHz": 2.52}}}, "structure": {"cell": {"a": 3.6, "c": 10.798}, "sites": [["Ta", "2g", 0, 0, 0.3324], ["W", "1a", 0, 0, 0], ["Co", "1c", 0.5, 0.5, 0], ["Co", "2e", 0, 0.5, 0.5], ["Co", "2h", 0.5, 0.5, 0.3307], ["Co", "4i", 0, 0.5, 0.1614]], "relaxed_in": "r²SCAN", "starting_structure": "a calculated one from the Alexandria database"}, "ground_state": {"method": "r²SCAN", "program": "dft", "energy_above_hull_meV_per_atom": 59, "magnetic_order": "ferromagnetic"}, "notes_on_the_results": {"notes": ["By Löwdin's projections, Co1's d orbitals hold 7.88 electrons, and dxy + dx²−y² − (dxz + dyz)/2 − dz² is −0.07, with z along the axis of Vzz; Co2's d orbitals hold 7.88 electrons, and dxy + dx²−y² − (dxz + dyz)/2 − dz² is −0.04, with z along the axis of Vzz; Co3's d orbitals hold 7.89 electrons, and dxy + dx²−y² − (dxz + dyz)/2 − dz² is −0.02, with z along the axis of Vzz. These counts move charge from anions to cations, so they compare only between sites with like neighbours, and to about 0.03 electron. A positive imbalance makes Vzz more positive, but uneven p orbitals, which aren't counted, often outweigh it.", "At Ta and W, a coarser mesh of k-points may change the gradient by up to a quarter, or by 0.04 × 10²¹ V/m² where it is small."]}, "run_times": {"this_property": ["r²SCAN single point with electric field gradients, 2 runs (12 atoms, spin-polarised): 51 s (588 k-points) and 91 s (1,296 k-points) on 16 vCPUs (AMD EPYC).", "r²SCAN single point (12 atoms, 588 k-points, spin-polarised): 57 s on 16 vCPUs (AMD EPYC).", "Together these used 53 vCPU-minutes."]}}